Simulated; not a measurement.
{"formula": "Sc4FeSb", "space_group": "C2/c", "property": "plasma frequency and Fermi velocity", "method": {"name": "r²SCAN", "program": "The DFT code and BoltzTraP2 26.3.1", "known_error": "In our tests on 28 metals, its plasma frequencies missed the measured ones by 13% in the median and were mostly too high, most of all in the magnets Fe and FeSn, at 1.7 and 2.6 times the measured."}, "notes": ["BoltzTraP2 interpolated the bands from 667 irreducible k-points. The sums over the Fermi surface are at 300 K, without spin–orbit coupling. The plasma frequency is Drude's, unscreened. All electrons are taken to have one mean free path λ, which isn't calculated. Correlations that make electrons heavier are left out.", "These are the figures of the magnetic order that is given, and can change much with that order.", "The remaining notes are on the crystal's structure and ground state.", "r²SCAN puts the magnetic metals Cr, Fe and Co too low in energy beside many of their compounds, so one that has been made can seem unstable, most of all where that element is among its competing phases.", "r²SCAN can give a metal moments that are too large, or that the real one lacks, and can choose the wrong order."], "values": {"plasma_frequency_eV": 1.47, "rms_fermi_velocity_1e5_m_per_s": 1.86, "resistivity_times_mean_free_path_1e-16_ohm_m2": 45.0, "lowest_plasma_frequency_eV": 1.16, "highest_plasma_frequency_eV": 1.81, "resistivity_times_mean_free_path_along_best_axis_1e-16_ohm_m2": 31.9, "resistivity_times_mean_free_path_along_worst_axis_1e-16_ohm_m2": 67.0, "spin_polarisation_of_current_percent": -31}, "structure": {"cell": {"a": 8.254, "b": 12.534, "c": 5.522, "beta": 112.66}, "sites": [["Sc", "8f", 0.1082, 0.1699, 0.0658], ["Sc", "8f", 0.2201, 0.4267, 0.3508], ["Fe", "4e", 0, -0.0001, 0.25], ["Sb", "4e", 0, 0.627, 0.25]], "relaxed_in": "r²SCAN", "starting_structure": "a calculated one from the Alexandria database"}, "ground_state": {"method": "r²SCAN", "program": "dft", "energy_above_hull_meV_per_atom": 80, "magnetic_order": "ferrimagnetic"}, "notes_on_the_results": {"notes": ["The plasma frequency is 1.81 eV at 18° from [10−1], 1.38 at 7° from [101] and 1.16 along b, with a root mean square of 1.47.", "The resistivity times λ is 31.9 × 10⁻¹⁶ Ω m² at 18° from [10−1], 49.1 at 6° from [101] and 67.0 along b, with a harmonic mean of 45.0.", "The mean plasma frequency is 0.86 eV for the majority spin and 1.20 eV for the minority spin, which add in squares. In these sums the two spins have 0.24 and 0.29 states per eV and atom, with root-mean-square velocities of 1.63 and 2.03 × 10⁵ m/s. With one relaxation time, the current's spin polarisation is 31%, in favour of the minority spin."]}, "run_times": {"this_property": ["r²SCAN single point with band energies, 5 runs (12 atoms, 320 k-points, spin-polarised): from 44 s (bands at 97 k-points) to 85 s (bands at 667 k-points) on 16 vCPUs (AMD EPYC), summing to 5.7 min.", "BoltzTraP2, band interpolation and Boltzmann transport, 3 runs (12 atoms, 16 bands): from 6 s (97 irreducible k-points) to 10 s (667 irreducible k-points) on 4 vCPUs, summing to 22 s.", "Together these used 92 vCPU-minutes."]}}